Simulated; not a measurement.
{"series": "Monolayers with F on the site of an anion beside a vacancy on the site of an anion in the same plane of atoms", "what_changes": "the host", "about": "These values are gathered from the members' own records, and the series may have further members that aren't given here. A pair of members is compared in the methods that have both. The methods disagree on it if two put it in opposite orders, each by more than any stated margin, and it's otherwise too close to tell if one is within that margin. Signs are counted likewise. A percentage is null where the mean size is within the margin. Agreement between methods doesn't show that they're right.", "quantities": [{"quantity": "the neutral defect's formation energy, with every element from its own phase, in eV", "methods_and_checks": ["Plane-wave DFT, of single defects or pairs in free-standing monolayers, in cells of 72 to 252 sites at Γ, with no spin–orbit coupling. Each charge's lowest shape and spin was searched for, and charged cells are corrected to a lone defect. HSE06, r²SCAN+rVV10 and rev-vdW-DF2 are relaxed on their own lattices. The screened hybrid, whose exact exchange follows the sheet's screening, is a single point on HSE06's structure. X_Y is X on a site of Y, v a vacancy, ad an adatom and i an interstitial. The levels missed their lab check, by about 15% of the gap against 12 that were measured on substrates, and ordered those no better than chance. HSE06's type of doping was right in 24 of 26 cases. No formation energy was checked against a measurement."], "members": [{"member": "F_S–v_S in MoS₂", "HSE06": 2.25, "r²SCAN+rVV10": 2.0, "rev-vdW-DF2": 2.14}, {"member": "F_S–v_S in WS₂", "HSE06": 2.98, "r²SCAN+rVV10": 2.63, "rev-vdW-DF2": 2.68}, {"member": "F_Se–v_Se in WSe₂", "note": "At the charge 0 the same atoms were 0.2 eV lower as another defect, in HSE06, which isn't counted.", "HSE06": 2.62, "r²SCAN+rVV10": 2.16, "rev-vdW-DF2": 2.1}, {"member": "F_Se–v_Se in MoSe₂", "HSE06": 2.03, "r²SCAN+rVV10": 1.69, "rev-vdW-DF2": 1.72}, {"member": "F_Te–v_Te in MoTe₂", "HSE06": 1.38, "r²SCAN+rVV10": 0.96, "rev-vdW-DF2": 1.03}, {"member": "F_Se–v_Se in InSe", "HSE06": 0.95, "r²SCAN+rVV10": 0.66, "rev-vdW-DF2": 0.23}, {"member": "F_S–v_S in HfS₂", "note": "A carrier spreads over the cell, so this value depends on the cell's size. In r²SCAN+rVV10 it moves by +0.27 eV from Γ to the zone's boundary. At the charge 0, r²SCAN+rVV10 has another shape or spin than HSE06, and rev-vdW-DF2 starts from that.", "HSE06": 2.57, "r²SCAN+rVV10": 2.12, "rev-vdW-DF2": 1.39}, {"member": "F_Se–v_Se in ZrSe₂", "note": "A carrier spreads over the cell, so this value depends on the cell's size. In r²SCAN+rVV10 it moves by +0.37 eV from Γ to the zone's boundary.", "HSE06": 0.81, "r²SCAN+rVV10": 0.4, "rev-vdW-DF2": -0.36}, {"member": "F_Se–v_Se in PtSe₂", "note": "The defect overlaps its images, so this value depends on the cell's size. In r²SCAN+rVV10 it moves by +0.18 eV from Γ to the zone's boundary.", "HSE06": 1.52, "r²SCAN+rVV10": 1.19, "rev-vdW-DF2": 1.03}, {"member": "F_S–v_S in SnS₂", "note": "In rev-vdW-DF2 a carrier spreads over the cell, unlike in HSE06.", "HSE06": -0.5, "r²SCAN+rVV10": -0.51, "rev-vdW-DF2": -1.04}], "agreement": {"margin": 0.1, "all methods": {"on_each_member's_sign": {"agree": 9, "disagree": 1}, "on_each_pair's_order": {"agree": 40, "disagree": 2, "too_close_to_tell": 3}}, "r²SCAN+rVV10 against HSE06": {"on_each_member's_sign": {"agree": 10, "disagree": 0}, "on_each_pair's_order": {"agree": 44, "disagree": 0, "too_close_to_tell": 1}, "mean_difference": -0.331, "mean_absolute_difference_as_percent_of_the_mean_size": 18.8, "mean_absolute_difference_in_changes_between_members_as_percent_of_their_mean_size": 11.5}, "rev-vdW-DF2 against HSE06": {"on_each_member's_sign": {"agree": 9, "disagree": 1}, "on_each_pair's_order": {"agree": 40, "disagree": 2, "too_close_to_tell": 3}, "mean_difference": -0.569, "mean_absolute_difference_as_percent_of_the_mean_size": 32.3, "mean_absolute_difference_in_changes_between_members_as_percent_of_their_mean_size": 33.3}}}, {"quantity": "the (+1/0) level, in eV above the middle of each method's own gap", "methods_and_checks": ["Plane-wave DFT, of single defects or pairs in free-standing monolayers, in cells of 72 to 252 sites at Γ, with no spin–orbit coupling. Each charge's lowest shape and spin was searched for, and charged cells are corrected to a lone defect. HSE06, r²SCAN+rVV10 and rev-vdW-DF2 are relaxed on their own lattices. The screened hybrid, whose exact exchange follows the sheet's screening, is a single point on HSE06's structure. X_Y is X on a site of Y, v a vacancy, ad an adatom and i an interstitial. The levels missed their lab check, by about 15% of the gap against 12 that were measured on substrates, and ordered those no better than chance. HSE06's type of doping was right in 24 of 26 cases. No formation energy was checked against a measurement."], "members": [{"member": "F_S–v_S in MoS₂", "note": "HSE06's gap is 2.22 eV.", "HSE06": -0.34, "screened hybrid": -0.28, "r²SCAN+rVV10": -0.28, "rev-vdW-DF2": -0.22}, {"member": "F_S–v_S in WS₂", "note": "HSE06's gap is 2.36 eV.", "HSE06": -0.23, "screened hybrid": -0.22, "r²SCAN+rVV10": -0.22, "rev-vdW-DF2": -0.23}, {"member": "F_Se–v_Se in WSe₂", "note": "HSE06's gap is 2.08 eV. At the charge 0 the same atoms were 0.2 eV lower as another defect, in HSE06, which isn't counted.", "HSE06": -0.27, "screened hybrid": -0.25, "r²SCAN+rVV10": -0.23, "rev-vdW-DF2": -0.2}, {"member": "F_Se–v_Se in MoSe₂", "note": "HSE06's gap is 1.98 eV.", "HSE06": -0.42, "screened hybrid": -0.34, "r²SCAN+rVV10": -0.31, "rev-vdW-DF2": -0.23}, {"member": "F_Te–v_Te in MoTe₂", "note": "HSE06's gap is 1.57 eV.", "HSE06": -0.47, "screened hybrid": -0.34, "r²SCAN+rVV10": -0.33, "rev-vdW-DF2": -0.2}, {"member": "F_Se–v_Se in InSe", "note": "HSE06's gap is 2.27 eV.", "HSE06": -0.09, "screened hybrid": -0.16, "r²SCAN+rVV10": -0.2, "rev-vdW-DF2": -0.01}, {"member": "F_S–v_S in HfS₂", "note": "HSE06's gap is 2.18 eV. A carrier spreads over the cell, so this is a shallow, band-like level whose depth is mostly set by the cell's size, above all in the screened hybrid. In r²SCAN+rVV10 it moves by +0.01 eV from Γ to the zone's boundary. At the charge +1, r²SCAN+rVV10 has another shape or spin than HSE06, and rev-vdW-DF2 starts from that. At the charge 0, r²SCAN+rVV10 has another shape or spin than HSE06, and rev-vdW-DF2 starts from that.", "HSE06": 0.82, "screened hybrid": 0.84, "r²SCAN+rVV10": 0.6, "rev-vdW-DF2": 0.4}, {"member": "F_Se–v_Se in ZrSe₂", "note": "HSE06's gap is 1.21 eV. A carrier spreads over the cell, so this is a shallow, band-like level whose depth is mostly set by the cell's size, above all in the screened hybrid. In r²SCAN+rVV10 it moves by +0.07 eV from Γ to the zone's boundary.", "HSE06": 0.41, "screened hybrid": 0.39, "r²SCAN+rVV10": 0.28, "rev-vdW-DF2": 0.09}, {"member": "F_Se–v_Se in PtSe₂", "note": "HSE06's gap is 1.98 eV.", "HSE06": -0.3, "screened hybrid": -0.26, "r²SCAN+rVV10": -0.26, "rev-vdW-DF2": -0.23}, {"member": "F_S–v_S in SnS₂", "note": "HSE06's gap is 2.52 eV. In rev-vdW-DF2 a carrier spreads over the cell, unlike in HSE06.", "HSE06": 0.67, "screened hybrid": 0.62, "r²SCAN+rVV10": 0.52, "rev-vdW-DF2": 0.4}], "agreement": {"margin": 0.1, "all methods": {"on_each_member's_sign": {"agree": 8, "disagree": 0, "too_close_to_tell": 2}, "on_each_pair's_order": {"agree": 24, "disagree": 0, "too_close_to_tell": 21}}, "screened hybrid against HSE06": {"on_each_member's_sign": {"agree": 9, "disagree": 0, "too_close_to_tell": 1}, "on_each_pair's_order": {"agree": 29, "disagree": 0, "too_close_to_tell": 16}, "mean_difference": 0.022, "mean_absolute_difference_as_percent_of_the_mean_size": 12.4, "mean_absolute_difference_in_changes_between_members_as_percent_of_their_mean_size": 13.5}, "r²SCAN+rVV10 against HSE06": {"on_each_member's_sign": {"agree": 9, "disagree": 0, "too_close_to_tell": 1}, "on_each_pair's_order": {"agree": 26, "disagree": 0, "too_close_to_tell": 19}, "mean_difference": -0.021, "mean_absolute_difference_as_percent_of_the_mean_size": 25.1, "mean_absolute_difference_in_changes_between_members_as_percent_of_their_mean_size": 27.4}, "rev-vdW-DF2 against HSE06": {"on_each_member's_sign": {"agree": 8, "disagree": 0, "too_close_to_tell": 2}, "on_each_pair's_order": {"agree": 28, "disagree": 0, "too_close_to_tell": 17}, "mean_difference": -0.021, "mean_absolute_difference_as_percent_of_the_mean_size": 45.0, "mean_absolute_difference_in_changes_between_members_as_percent_of_their_mean_size": 50.6}}}, {"quantity": "the (0/-1) level, in eV above the middle of each method's own gap", "methods_and_checks": ["Plane-wave DFT, of single defects or pairs in free-standing monolayers, in cells of 72 to 252 sites at Γ, with no spin–orbit coupling. Each charge's lowest shape and spin was searched for, and charged cells are corrected to a lone defect. HSE06, r²SCAN+rVV10 and rev-vdW-DF2 are relaxed on their own lattices. The screened hybrid, whose exact exchange follows the sheet's screening, is a single point on HSE06's structure. X_Y is X on a site of Y, v a vacancy, ad an adatom and i an interstitial. The levels missed their lab check, by about 15% of the gap against 12 that were measured on substrates, and ordered those no better than chance. HSE06's type of doping was right in 24 of 26 cases. No formation energy was checked against a measurement."], "members": [{"member": "F_S–v_S in MoS₂", "note": "HSE06's gap is 2.22 eV.", "HSE06": 0.81, "screened hybrid": 0.85, "r²SCAN+rVV10": 0.81, "rev-vdW-DF2": 0.83}, {"member": "F_S–v_S in WS₂", "note": "HSE06's gap is 2.36 eV.", "HSE06": 0.78, "screened hybrid": 0.81, "r²SCAN+rVV10": 0.77, "rev-vdW-DF2": 0.64}, {"member": "F_Se–v_Se in WSe₂", "note": "HSE06's gap is 2.08 eV. At the charge -1, r²SCAN+rVV10 has another shape or spin than HSE06, and rev-vdW-DF2 starts from that. At the charge 0 the same atoms were 0.2 eV lower as another defect, in HSE06, which isn't counted.", "HSE06": 0.63, "screened hybrid": 0.69, "r²SCAN+rVV10": 0.65, "rev-vdW-DF2": 0.55}, {"member": "F_Se–v_Se in MoSe₂", "note": "HSE06's gap is 1.98 eV.", "HSE06": 0.64, "screened hybrid": 0.68, "r²SCAN+rVV10": 0.68, "rev-vdW-DF2": 0.69}, {"member": "F_Te–v_Te in MoTe₂", "note": "HSE06's gap is 1.57 eV.", "HSE06": 0.21, "screened hybrid": 0.55, "r²SCAN+rVV10": 0.38, "rev-vdW-DF2": 0.63}, {"member": "F_Se–v_Se in InSe", "note": "HSE06's gap is 2.27 eV. At the charge -1, r²SCAN+rVV10 has another shape or spin than HSE06, and rev-vdW-DF2 starts from that.", "HSE06": 0.73, "screened hybrid": 0.73, "r²SCAN+rVV10": 0.64, "rev-vdW-DF2": 0.67}, {"member": "F_S–v_S in HfS₂", "note": "No such level was found in or near the gap."}, {"member": "F_Se–v_Se in ZrSe₂", "note": "No such level was found in or near the gap."}, {"member": "F_Se–v_Se in PtSe₂", "note": "HSE06's gap is 1.98 eV.", "HSE06": 0.53, "screened hybrid": 0.6, "r²SCAN+rVV10": 0.61, "rev-vdW-DF2": 0.53}, {"member": "F_S–v_S in SnS₂", "note": "HSE06's gap is 2.52 eV. In rev-vdW-DF2 a carrier spreads over the cell, unlike in HSE06.", "HSE06": 0.95, "screened hybrid": 1.0, "r²SCAN+rVV10": 0.94, "rev-vdW-DF2": 0.81}], "agreement": {"margin": 0.1, "all methods": {"on_each_member's_sign": {"agree": 8, "disagree": 0}, "on_each_pair's_order": {"agree": 11, "disagree": 0, "too_close_to_tell": 17}}, "screened hybrid against HSE06": {"on_each_member's_sign": {"agree": 8, "disagree": 0}, "on_each_pair's_order": {"agree": 19, "disagree": 0, "too_close_to_tell": 9}, "mean_difference": 0.0788, "mean_absolute_difference_as_percent_of_the_mean_size": 11.9, "mean_absolute_difference_in_changes_between_members_as_percent_of_their_mean_size": 37.2}, "r²SCAN+rVV10 against HSE06": {"on_each_member's_sign": {"agree": 8, "disagree": 0}, "on_each_pair's_order": {"agree": 18, "disagree": 0, "too_close_to_tell": 10}, "mean_difference": 0.025, "mean_absolute_difference_as_percent_of_the_mean_size": 8.0, "mean_absolute_difference_in_changes_between_members_as_percent_of_their_mean_size": 34.3}, "rev-vdW-DF2 against HSE06": {"on_each_member's_sign": {"agree": 8, "disagree": 0}, "on_each_pair's_order": {"agree": 13, "disagree": 0, "too_close_to_tell": 15}, "mean_difference": 0.00875, "mean_absolute_difference_as_percent_of_the_mean_size": 17.2, "mean_absolute_difference_in_changes_between_members_as_percent_of_their_mean_size": 73.5}}}]}